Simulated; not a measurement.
{"formula": "Mn5Ge", "space_group": "Cmmm", "property": "Bader charges", "method": {"name": "r²SCAN, with Bader's analysis of the density", "program": "our DFT code", "known_error": "In our tests on over 100 crystals, our DFT code's and VASP's mean charges of an element differed by 0.01 e in the median, and by about 0.3 e at most, in perchlorates, where our DFT code's match a calculation with all the electrons."}, "notes": ["Sites are numbered by element in the order of the structure's list, and are given only where an element's atoms differ by 0.05 e or more.", "A range is over the atoms of one site, which the magnetic order or its distortion makes unlike.", "A Bader charge is not an oxidation state: in a salt it's usually smaller, and in an alloy it also counts how the atoms share the space.", "Our own script averages the atoms' charges, and gives any maximum of the density on a bond between two like atoms of a non-metal or metalloid to those atoms.", "Electrons between the atoms, as in an electride, count as an atom's unless the density has a maximum there.", "The remaining notes are on the crystal's structure and ground state.", "r²SCAN can give a metal moments that are too large, or that the real one lacks, and can choose the wrong order.", "r²SCAN's large moments on Mn made several metals' volumes over 5% too large in our tests."], "caution": "The crystal's structure or ground state is in some doubt; see the notes after the results.", "values": {"mean_charges_e": {"Mn": 0.17, "Ge": -0.87}, "charges_of_unlike_sites_e": {"Mn1": 0.17, "Mn2": {"from": 0.14, "to": 0.24}, "Mn3": {"from": 0.12, "to": 0.19}}, "mean_basin_volumes_Å3": {"Mn": 13.1, "Ge": 18.0}}, "structure": {"cell": {"a": 3.9, "b": 11.036, "c": 3.883}, "sites": [["Mn", "2a", 0, 0, 0], ["Mn", "4i", 0, 0.3343, 0], ["Mn", "4j", 0, 0.1675, 0.5], ["Ge", "2c", 0.5, 0, 0.5]], "relaxed_in": "r²SCAN", "starting_structure": "a calculated one from the Alexandria database"}, "ground_state": {"method": "r²SCAN", "program": "our DFT code", "energy_above_hull_meV_per_atom": 23, "magnetic_order": "ferrimagnetic", "kind_of_order_is_decided_in_this_method": false}, "notes_on_the_results": {"notes": ["The remaining notes are on the crystal's structure and ground state.", "The magnetic order is undecided, since the runs disagree on how the lowest states rank.", "In its magnetic order, a distortion shifts atoms by up to 0.08 Å, which is averaged out in the structure that is given."]}, "run_times": {"this_property": ["Our DFT code, r²SCAN single point with Bader charges (6 atoms, 972 k-points, spin-polarised): 2.5 min on 4 vCPUs (AMD EPYC)."]}}